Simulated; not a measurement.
{"material": "amorphous SiO₂/largely crystalline HfO₂ with an oxide layer of 50% Ag and 50% Lu, at 10.9×10¹⁴ cations/cm²", "family": "thinner and thicker dipole layers between amorphous silica and largely crystalline hafnia", "design": {"dopant": "Lu", "codopant": "Ag", "share": 50, "cations": 12}, "added_cations_1e14_per_cm2": {"Ag": 5.44, "Lu": 5.44}, "method": "Learned potentials made this structure. NEP89 quenched the two films, and PET-MAD relaxed them, and then, with every mass set to 25 u, melted the middle of the stack at 5000 K, held it at 3200 K for 4.5 ps, cooled it to 1400 K in 9 ps and then to 100 K, and relaxed it. r²SCAN at 500 eV (PAW, Γ point, dipole correction) then relaxed it for up to 12 steps, towards 0.12 eV/Å. Atoms tagged 0 stayed where the potentials put them, and those tagged 2 moved as one body. The undoped stacks' and crystalline oxides' values were calculated beforehand in the DFT code, with the same PAW files. A threshold shift is the vacuum step of a blank, which is the same stack with a layer of HfO₂, less this stack's. The blank's layer has as many cations as this one. What HSE06 adds to the blank is taken from a blank with eight. No cell was tested for whether bonds still join the silica to the hafnia.", "check_against_measurements": "At this dose the method failed its check. With La, Al and Y, mean shifts from the blank were 0.37 V off, where predicting no shift gives 0.29, though the three came out in the measured order. From the stack with no layer, which wasn't the check's zero, they were 0.20 V off. The measured values were interpolated or scaled from other doses, and the other elements and quantities are unchecked at this one. No measured shift was compared for Ag. No measured shift was compared for Lu.", "limits": "There is no silicon channel, gate metal or fixed charge, and the layer was put at the interface by hand. The potentials have no explicit long-range electrostatics. PET-MAD's energies favour large dipoles more than r²SCAN's do, so it probably exaggerates differences between layers. The slab's free faces can set its gap. The melt's height is fixed by an assumed volume for each oxide, which the added thickness mostly repeats.", "note": "This is one small glass. Its step scatters from glass to glass by 0.6 to 1.2 V, depending on the layer, so only the mean of many is a prediction. A state's shares are as the DFT code divides it among the atoms, and another division would give other shares.", "zero_of_the_shifts": "The blank only adds HfO₂ to HfO₂, which should shift nothing, yet its vacuum step lies 0.41 ± 0.05 V from that of the stack with no layer, for an unknown cause. So the zero of these shifts is unsure by about that much, and those from the blank were mostly more negative than the measured ones.", "threshold_shift_of_all_cells_V": {"mean": -1.001, "standard_error": 0.092, "cells": 122, "mean_from_the_stack_with_no_layer": -0.573}, "left_out_of_the_mean_because": "the gap was under 0.2 eV", "r2SCAN": {"vacuum_step_hafnia_less_silica_eV": -1.184, "slab_gap_eV": 0.188, "highest_filled_state_shares": {"O": 0.4, "Si": 0.02, "Hf": 0.0, "Lu": 0.0, "Ag": 0.57}, "lowest_empty_state_shares": {"O": 0.34, "Si": 0.01, "Hf": 0.01, "Lu": 0.01, "Ag": 0.63}, "threshold_shift_V": -0.472, "largest_force_left_eV_per_angstrom": 0.189, "dopants": {"Ag": {"effective_coordination_number": 2.56, "oxygen_bond_angstrom": 2.318, "share_of_its_oxygens_on_Si": 0.67, "share_of_its_oxygens_on_Hf": 0.33}, "Lu": {"effective_coordination_number": 5.01, "oxygen_bond_angstrom": 2.207, "share_of_its_oxygens_on_Si": 0.22, "share_of_its_oxygens_on_Hf": 0.74}}, "Si_O_Si_bridges": 44, "oxygens_on_one_Si": 8, "O_O_bonds": 0}, "structure_from_the_learned_potentials": {"cell_angstrom": [10.5, 10.5, 30.0], "elements": "O O O O O O O O Si O Si O O O Si O Si O O Si O Si O O Si Si Si O O O Si O O O Si O Si O O O Si O O O O O O O O Si Si Si Si O Si O O O O Si O O Si O Si O Si O O O Si Si Hf O O Hf Hf O O O O Hf O O O O O Hf O Hf O O O O Hf O O Hf O Hf O Hf O O O O O O Hf O O O O Hf Hf Hf O Hf O O Hf O O O Hf O Hf O O O Hf Hf O O Hf O Hf O O O Hf O Hf O Lu O O Lu O O Lu Lu O Lu Ag Ag O O O Lu Ag Ag O Ag O Ag O O", "tags": "001010101101101100101000000111100101010101101000101000101111001110101011212122221212212111121121211212122211222212112122112122122122112111121211111111111111111111111111", "positions_angstrom": [[5.346, 7.885, 5.531], [6.791, 5.822, 5.931], [10.152, 7.624, 10.338], [0.037, 2.566, 6.747], [6.507, 8.01, 9.798], [3.437, 4.273, 8.166], [8.084, 7.104, 11.607], [1.665, 0.792, 5.778], [5.546, 8.024, 11.182], [6.633, 0.761, 10.392], [1.586, 2.216, 6.541], [7.312, 5.048, 10.005], [2.103, 9.458, 14.001], [2.336, 8.826, 7.277], [8.022, 0.503, 9.546], [1.644, 3.468, 9.864], [7.77, 0.373, 6.379], [4.191, 5.452, 5.907], [7.477, 4.772, 12.655], [1.474, 7.513, 7.753], [7.678, 0.657, 12.876], [8.383, 5.905, 6.201], [7.542, 0.557, 7.975], [5.347, 9.317, 7.727], [9.937, 8.491, 5.991], [5.214, 8.133, 8.842], [2.143, 9.734, 5.916], [0.092, 3.651, 12.083], [3.918, 8.349, 13.008], [4.23, 8.304, 10.172], [2.636, 9.273, 12.451], [5.153, 6.782, 7.926], [8.458, 3.424, 8.066], [5.082, 1.245, 12.382], [2.932, 2.97, 8.98], [2.911, 0.094, 11.549], [5.375, 6.476, 6.329], [9.309, 9.058, 12.515], [8.534, 5.994, 7.826], [1.655, 8.346, 11.642], [9.028, 3.075, 6.568], [9.114, 1.567, 10.006], [9.913, 4.804, 9.76], [8.937, 9.77, 6.08], [1.352, 5.738, 11.261], [9.098, 7.178, 5.454], [3.725, 9.862, 5.475], [1.899, 6.135, 6.974], [8.542, 9.525, 10.035], [8.52, 4.809, 8.936], [8.949, 8.372, 11.088], [2.922, 4.879, 6.735], [5.168, 9.394, 6.098], [10.449, 7.977, 7.445], [9.105, 10.416, 13.386], [0.84, 8.941, 5.212], [6.093, 9.266, 12.062], [9.592, 9.406, 19.112], [2.73, 2.527, 12.442], [3.664, 1.6, 11.596], [6.382, 10.398, 5.665], [2.355, 1.893, 7.927], [1.154, 7.206, 10.658], [3.885, 2.178, 10.054], [3.368, 8.478, 14.596], [8.192, 1.866, 5.871], [6.385, 0.363, 11.937], [2.261, 3.598, 5.943], [1.907, 7.243, 9.248], [8.988, 4.465, 5.716], [0.622, 4.365, 10.761], [7.133, 5.785, 11.474], [3.891, 2.469, 24.363], [1.005, 7.713, 17.36], [2.602, 4.222, 24.733], [2.64, 5.949, 17.176], [1.226, 4.221, 23.263], [0.103, 9.471, 22.967], [7.883, 5.964, 22.773], [7.878, 9.466, 22.772], [4.078, 4.694, 17.41], [3.888, 9.469, 24.364], [3.775, 7.319, 18.069], [5.356, 5.97, 22.966], [5.042, 7.719, 24.784], [6.758, 4.23, 21.065], [2.629, 9.469, 22.781], [1.409, 2.249, 16.863], [1.604, 9.519, 19.219], [0.276, 4.244, 19.412], [1.578, 2.426, 19.076], [7.847, 7.718, 24.725], [6.734, 0.735, 21.173], [6.734, 6.01, 18.938], [1.225, 7.722, 23.265], [6.832, 9.591, 19.112], [2.597, 0.719, 24.735], [2.956, 9.535, 20.714], [1.448, 7.716, 21.1], [3.893, 5.969, 24.361], [9.21, 0.731, 20.84], [6.477, 4.221, 23.258], [4.287, 2.271, 19.083], [10.288, 7.722, 24.788], [5.044, 4.22, 24.786], [2.599, 7.722, 24.737], [9.284, 4.289, 20.87], [1.487, 4.186, 21.107], [9.136, 9.469, 24.356], [2.633, 5.973, 22.78], [0.106, 2.472, 22.967], [5.352, 9.472, 22.968], [3.995, 4.394, 20.527], [9.138, 2.47, 24.357], [5.557, 0.757, 19.535], [0.165, 0.696, 19.423], [5.039, 0.721, 24.788], [2.95, 2.479, 20.597], [7.846, 0.722, 24.721], [10.286, 0.72, 24.785], [0.261, 7.716, 19.339], [8.952, 10.142, 14.971], [7.849, 4.223, 24.734], [6.749, 7.706, 21.107], [6.469, 0.721, 23.256], [7.88, 2.478, 22.773], [8.155, 9.413, 20.633], [0.109, 5.972, 22.972], [10.291, 4.219, 24.787], [1.511, 0.754, 21.104], [1.223, 0.721, 23.263], [9.138, 5.968, 24.359], [6.864, 2.353, 19.082], [9.236, 7.644, 20.827], [6.472, 7.721, 23.255], [4.017, 7.706, 20.814], [2.899, 6.04, 20.766], [4.242, 9.697, 19.033], [4.067, 0.737, 21.042], [2.631, 2.467, 22.781], [8.06, 5.952, 20.588], [5.354, 2.472, 22.968], [8.135, 2.553, 20.627], [9.611, 5.947, 18.992], [4.391, 1.169, 15.721], [9.579, 2.569, 19.08], [1.122, 4.312, 17.289], [0.977, 2.513, 13.646], [4.188, 9.479, 15.571], [1.723, 5.928, 19.161], [5.512, 7.865, 19.264], [2.761, 9.172, 17.421], [2.524, 2.386, 15.204], [5.453, 4.082, 18.964], [0.596, 1.002, 10.758], [9.781, 7.81, 15.836], [10.347, 0.876, 13.04], [10.179, 2.61, 15.524], [0.046, 0.79, 17.37], [8.6, 1.236, 16.311], [7.851, 6.242, 17.048], [9.927, 4.927, 15.958], [6.42, 1.403, 16.262], [8.373, 2.915, 11.722], [5.654, 6.495, 11.713], [8.178, 6.032, 14.323], [2.928, 7.18, 15.425], [2.888, 0.806, 17.154]]}, "structure_after_r2SCAN": {"cell_angstrom": [10.5, 10.5, 30.0], "elements": "O O O O O O O O Si O Si O O O Si O Si O O Si O Si O O Si Si Si O O O Si O O O Si O Si O O O Si O O O O O O O O Si Si Si Si O Si O O O O Si O O Si O Si O Si O O O Si Si Hf O O Hf Hf O O O O Hf O O O O O Hf O Hf O O O O Hf O O Hf O Hf O Hf O O O O O O Hf O O O O Hf Hf Hf O Hf O O Hf O O O Hf O Hf O O O Hf Hf O O Hf O Hf O O O Hf O Hf O Lu O O Lu O O Lu Lu O Lu Ag Ag O O O Lu Ag Ag O Ag O Ag O O", "tags": "001010101101101100101000000111100101010101101000101000101111001110101011212122221212212111121121211212122211222212112122112122122122112111121211111111111111111111111111", "positions_angstrom": [[5.346, 7.885, 5.531], [6.791, 5.822, 5.931], [10.087, 7.665, 10.36], [0.037, 2.566, 6.747], [6.455, 7.994, 9.857], [3.437, 4.273, 8.166], [8.077, 7.118, 11.655], [1.665, 0.792, 5.778], [5.422, 8.022, 11.241], [6.634, 0.841, 10.401], [1.586, 2.216, 6.541], [7.335, 5.038, 10.039], [2.469, 9.512, 13.79], [2.336, 8.826, 7.277], [8.013, 0.542, 9.538], [1.656, 3.477, 9.864], [7.77, 0.373, 6.379], [4.191, 5.452, 5.907], [7.586, 4.822, 12.697], [1.474, 7.513, 7.753], [7.672, 0.699, 12.9], [8.383, 5.905, 6.201], [7.542, 0.557, 7.975], [5.347, 9.317, 7.727], [9.937, 8.491, 5.991], [5.214, 8.133, 8.842], [2.143, 9.734, 5.916], [0.055, 3.665, 12.027], [4.075, 8.313, 12.582], [4.178, 8.305, 10.12], [2.728, 9.272, 12.185], [5.153, 6.782, 7.926], [8.458, 3.424, 8.066], [5.061, 1.204, 12.4], [2.932, 2.97, 8.98], [2.998, 0.057, 11.257], [5.375, 6.476, 6.329], [9.229, 9.066, 12.599], [8.534, 5.994, 7.826], [1.584, 8.358, 11.636], [9.028, 3.075, 6.568], [9.122, 1.588, 9.991], [9.935, 4.834, 9.714], [8.937, 9.77, 6.08], [1.306, 5.761, 11.28], [9.098, 7.178, 5.454], [3.725, 9.862, 5.475], [1.899, 6.135, 6.974], [8.489, 9.569, 10.086], [8.52, 4.809, 8.936], [8.893, 8.417, 11.126], [2.922, 4.879, 6.735], [5.168, 9.394, 6.098], [10.449, 7.977, 7.445], [9.105, 10.486, 13.4], [0.84, 8.941, 5.212], [6.185, 9.272, 12.022], [10.114, 9.56, 18.738], [2.67, 2.421, 12.239], [3.702, 1.561, 11.458], [6.382, 10.398, 5.665], [2.355, 1.893, 7.927], [1.082, 7.212, 10.644], [3.983, 2.209, 9.976], [3.776, 8.539, 14.254], [8.192, 1.866, 5.871], [6.417, 0.36, 11.92], [2.261, 3.598, 5.943], [1.86, 7.237, 9.257], [8.988, 4.465, 5.716], [0.617, 4.383, 10.724], [7.132, 5.791, 11.498], [4.417, 2.638, 23.939], [1.398, 7.928, 16.934], [3.128, 4.391, 24.309], [3.187, 6.053, 16.78], [1.752, 4.39, 22.839], [0.63, 9.64, 22.542], [8.41, 6.133, 22.348], [8.404, 9.635, 22.348], [4.639, 4.853, 16.998], [4.414, 9.638, 23.94], [4.262, 7.501, 17.632], [5.883, 6.139, 22.541], [5.568, 7.888, 24.36], [7.294, 4.347, 20.569], [3.156, 9.638, 22.356], [1.87, 2.373, 16.57], [2.129, 9.65, 18.837], [0.823, 4.406, 18.996], [2.128, 2.568, 18.701], [8.374, 7.887, 24.3], [7.262, 0.932, 20.708], [7.276, 6.201, 18.49], [1.751, 7.891, 22.841], [7.378, 9.759, 18.649], [3.123, 0.888, 24.31], [3.502, 9.701, 20.324], [1.984, 7.88, 20.704], [4.42, 6.138, 23.937], [9.747, 0.896, 20.435], [7.003, 4.39, 22.834], [4.868, 2.472, 18.703], [10.814, 7.891, 24.364], [5.57, 4.389, 24.361], [3.126, 7.891, 24.312], [9.82, 4.43, 20.411], [2.037, 4.365, 20.672], [9.662, 9.638, 23.932], [3.16, 6.142, 22.355], [0.632, 2.641, 22.543], [5.878, 9.641, 22.544], [4.542, 4.596, 20.066], [9.664, 2.64, 23.932], [6.065, 0.908, 19.088], [0.717, 0.816, 19.065], [5.566, 0.89, 24.363], [3.513, 2.666, 20.208], [8.373, 0.891, 24.297], [10.813, 0.889, 24.361], [0.785, 7.861, 18.996], [9.012, 10.326, 15.026], [8.376, 4.392, 24.31], [7.28, 7.882, 20.66], [6.996, 0.89, 22.831], [8.406, 2.647, 22.348], [8.658, 9.567, 20.22], [0.635, 6.141, 22.548], [10.817, 4.388, 24.363], [2.054, 0.91, 20.69], [1.749, 0.89, 22.839], [9.664, 6.137, 23.934], [7.52, 2.415, 18.49], [9.766, 7.785, 20.416], [6.998, 7.89, 22.831], [4.553, 7.872, 20.379], [3.432, 6.211, 20.358], [4.768, 9.872, 18.601], [4.607, 0.901, 20.615], [3.158, 2.636, 22.357], [8.57, 6.103, 20.169], [5.88, 2.641, 22.543], [8.677, 2.695, 20.191], [10.118, 6.108, 18.55], [4.76, 1.366, 15.151], [10.13, 2.685, 18.594], [1.646, 4.473, 16.935], [1.001, 2.541, 13.514], [4.664, 9.574, 15.107], [2.227, 6.141, 18.745], [6.029, 8.026, 18.818], [3.292, 9.387, 17.039], [2.776, 2.594, 14.854], [6.032, 4.242, 18.514], [0.629, 0.981, 10.598], [10.434, 8.986, 15.904], [10.374, 0.864, 12.992], [10.359, 2.806, 15.435], [0.608, 0.803, 16.968], [8.755, 1.63, 16.423], [8.696, 6.976, 16.827], [10.332, 5.063, 15.701], [6.686, 1.68, 15.895], [8.318, 2.953, 11.679], [5.651, 6.469, 11.729], [8.702, 6.403, 13.932], [3.402, 7.204, 15.025], [3.423, 0.994, 16.716]]}, "run_times": ["melt and quench of 2 cells with the learned potential PET-MAD, 64 runs (168 atoms): 2,308 to 5,326 s each on 4 vCPUs (AMD EPYC, Intel Xeon).", "r²SCAN relaxation, 125 runs (168 atoms): 147 to 1,434 s each on 16 vCPUs (AMD EPYC, Intel Xeon).", "HSE06 single point, 4 runs (168 atoms): 546 to 1,213 s each on 16 vCPUs (AMD EPYC, Intel Xeon)."]}